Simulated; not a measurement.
{"formula": "CsBi2CuS4", "space_group": "Cmc2_1", "property": "lattice thermal conductivity", "of": {"temperature_K": 300}, "method": {"name": "the phonons' Boltzmann equation with three-phonon, four-phonon and isotope scattering, and wave-like tunnelling between branches, on forces from r²SCAN+rVV10", "program": "The DFT code, phono3py 4.13 and FourPhonon 1.3, with our own scripts for the force constants", "known_error": "In our tests near 300 K, some in PBEsol, crystals that were too anharmonic for this method or had imaginary modes came out at 0.3 to 4 times the measured value."}, "notes": ["An element's sites are numbered in the order in which the structure lists them.", "Wavevectors q are in the reciprocal axes of the conventional cell.", "The vibrations are calculated without spin–orbit coupling, which can shift them with such heavy atoms.", "The remaining notes are on the crystal's structure and ground state.", "The ground state's two gaps alone don't show whether spin–orbit coupling has inverted the bands.", "r²SCAN+rVV10 puts Cu's and Ag's filled d levels too high, so such a compound's gap is typically 0.6 to 1.1 eV too narrow, and can close.", "With spin–orbit coupling a gap in r²SCAN+rVV10 is usually too narrow, unless the bands are inverted, so it needn't be nearer the real one than the gap without."], "caution": "Some of these results are doubtful; see the notes after them.", "structure": {"cell": {"a": 4.054, "b": 14.155, "c": 14.423}, "sites": [["Cs", "4a", 0, 0.1038, 0], ["Bi", "4a", 0, 0.3591, 0.1984], ["Bi", "4a", 0, 0.3718, 0.8102], ["Cu", "4a", 0, 0.1603, 0.5063], ["S", "4a", 0, 0.0033, 0.7575], ["S", "4a", 0, 0.2568, 0.6395], ["S", "4a", 0, 0.258, 0.3571], ["S", "4a", 0, 0.4099, 0.9932]], "relaxed_in": "r²SCAN+rVV10", "starting_structure": "a measured one from the Crystallography Open Database"}, "values": {"conductivity_W_per_m_K": null}, "ground_state": {"method": "r²SCAN+rVV10", "program": "dft", "energy_above_hull_meV_per_atom": 3, "magnetic_order": "none"}, "notes_on_the_results": {"notes": ["The conductivity isn't settled, since at 300 K the calculated widths of its phonons are on average 10.3% of their frequencies, and we trust this perturbation theory only up to 8%. The fitted force constants give no imaginary phonon.", "The solution itself came to 0.71 W/(m K), as a mean over directions. That and the figures below may be far off, and count as no values. In our tests, crystals that were too anharmonic mostly came out at 0.4 to 0.9 times their measured conductivities, but CuI at 4 times. The force constants were fitted to the forces in 86 randomly displaced supercells, with Born charges found by perturbation theory with r²SCAN.", "By direction, the solution came to 1.17 W/(m K) along a, 0.47 along b and 0.48 along c.", "The heat capacity is 1.53 MJ/(m³ K). In displacements as large as classical thermal motion's, the cubic forces are 24% of the harmonic ones. The strongest bonds set that figure, which says little of a loosely held atom. Over all the modes, most of which carry little heat, the phonons' widths are on average 10.3% of their frequencies. Four-phonon collisions make 23% of the scattering of those that carry the heat.", "Half of the heat is carried by phonons below 31 cm⁻¹, and nine tenths below 140, in a spectrum that reaches 317 and whose widest gap runs from 274 to 303. Half is carried by free paths of over 4.7 nm, in modes that hold 1.2% of the heat capacity. Half is carried by phonons that are faster than 1.7 km/s, and half by those that live longer than 3.2 ps. These medians follow whichever modes still carry the heat, so more scattering can raise them. Those figures are of the mean over directions. In the worst one, half of the heat is carried by modes that hold 0.31% of the heat capacity, and the carriers' velocities have a median component that way of 1.1 km/s, and their lifetimes a median of 4.0 ps. In the best, those are 1.5%, 1.6 km/s and 2.5 ps.", "By frequency, in steps of 20 cm⁻¹ from zero, the shares of the heat are 30, 29, 13, 7, 3, 5, 3, 3, 2 and 1%, with 4% above 200. By branch, counted from the lowest at each wavevector, the first 6 carry 23, 22, 9, 3, 5 and 1%, and the other 42 together 35%.", "These are the 8 modes with the largest shares of the heat on this mesh of 750 wavevectors, each with its number of equivalent wavevectors, its frequency, speed and lifetime, and their joint share: branch 2 at q = (0, 0, 1/5), ×2, 9 cm⁻¹, 1.8 km/s, 83 ps, 3.1%; branch 1 at q = (1/15, 0, 0), ×2, 9 cm⁻¹, 2.1 km/s, 46 ps, 3.0%; branch 1 at q = (1/15, 1/5, 1/5), ×8, 13 cm⁻¹, 2.0 km/s, 16 ps, 2.6%; branch 2 at q = (1/15, 0, 0), ×2, 13 cm⁻¹, 2.4 km/s, 25 ps, 2.1%; branch 1 at q = (1/15, 1/5, 0), ×4, 10 cm⁻¹, 1.9 km/s, 23 ps, 1.9%; branch 2 at q = (1/15, 0, 1/5), ×4, 15 cm⁻¹, 2.2 km/s, 16 ps, 1.8%; branch 2 at q = (1/15, 1/5, 0), ×4, 13 cm⁻¹, 1.8 km/s, 24 ps, 1.8%; branch 2 at q = (0, 1/5, 0), ×2, 11 cm⁻¹, 2.2 km/s, 27 ps, 1.6%. The modes nearest Γ also stand for the longer waves that the mesh misses, so their shares, and those of the lowest frequencies, depend on the mesh. The four-phonon rates are sampled at random, so the lifetime and share of a mode that is scattered mostly that way can be far off.", "It would be 21% higher without four-phonon scattering, the same with one isotope of each element, and 1% lower by relaxation times, which treat every collision as resisting the flow. Tunnelling between modes gives 46% of it, or 0.32 W/(m K), which is left out of the shares of the heat above. Our own correction for the longest sound waves, which phono3py's mesh samples poorly, gives 6% of the conductivity. In grains of 100 nm, whose walls scatter every phonon, it is 0.65 W/(m K), or 92% as much. That includes 0.32 W/(m K) of tunnelling, which was calculated again with the walls' scattering added to the modes' widths. Of the heat in those grains, tunnelling aside, half is carried below 36 cm⁻¹ and nine tenths below 147, and the lowest three branches carry 48%. With tunnelling, the conductivity within such a grain is 1.09 W/(m K) along a, 0.44 along b and 0.43 along c. Tunnelling isn't calculated again for the mean values without four-phonon scattering and with one isotope of each element, but is held at 0.32 W/(m K).", "By the fitted force constants, the lowest optical mode at Γ is 26 cm⁻¹, with 84% of its kinetic energy on Bi (43% on Bi1 and 41% on Bi2); and the lowest mode of the waves that double the cell, at q = (0, 0, 1/2), is 19 cm⁻¹, moving the atoms mostly along a, with 73% of its kinetic energy on Bi (37% on Bi1 and 36% on Bi2), 11% on S and 10% on Cs. Under 40 cm⁻¹ the fit can be off by tens of cm⁻¹, and can hide a weak instability. A mode can be low because its atoms are heavy, so these shares needn't show which atom is held most loosely.", "At 300 K its phonons are strongly damped. Heat then also shifts their frequencies, which is left out, and can change the value by a third or more.", "A separate calculation of its harmonic spectrum, by frozen waves, found no imaginary mode at its own wavevectors."]}, "run_times": {"this_property": ["Drawing of randomly displaced supercells: 1 s on 4 vCPUs (AMD EPYC).", "r²SCAN+rVV10 single point, 90 runs: from 13 s (48 atoms, 2×2×2 k-mesh) to 86 s (80 atoms, 16 k-points) on 16 vCPUs, summing to 45 min.", "r²SCAN DFPT permittivity and Born charges with their ground state (16 atoms, 96 k-points, 324-point k-mesh for the density and further k-points of its own for the field's response): 6.5 min on 16 vCPUs (Intel Xeon).", "phono3py and FourPhonon, phonon Boltzmann transport with three-phonon scattering and randomly sampled four-phonon processes, after a fit of force constants to given forces (16 atoms, 750 three-phonon q-points): 11 min on 16 vCPUs (AMD EPYC).", "Together these used 17 vCPU-hours."]}}